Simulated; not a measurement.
{"formula": "AcTcPO", "space_group": "P4/nmm", "property": "electric field gradients and quadrupole couplings", "method": {"name": "r²SCAN", "program": "dft", "known_error": "In our tests on 74 crystals, none a known magnet or with a U, 83 quadrupole couplings lay typically 10% from the measured ones, but small ones can be far off, and in four salts with nearly degenerate d orbitals Fe's Mössbauer splittings were mostly 1.6 to 3 times too large."}, "notes": ["The gradients are for atoms at rest. Vzz is the tensor's principal value of largest size. A coupling is the size of eQVzz/h, for the isotope's tabulated quadrupole moment Q (Stone, IAEA, INDC(NDS)-0833, 2021).", "We haven't compared a gradient at Ac with measurement, so the known error doesn't cover it.", "The gradients are those of the magnetic state, whose order, uneven filling of the orbitals or slight distortion can give a site a gradient or an asymmetry that the structure's symmetry forbids. Where it makes a site's atoms differ, the largest is given. An NQR line leaves out the hyperfine field of that order, which would split it.", "The values leave out spin–orbit coupling."], "caution": "Some of these results are doubtful; see the notes after them.", "structure": {"origin_choice": 2, "cell": {"a": 4.165, "c": 8.791}, "sites": [["Ac", "2c", 0.25, 0.25, 0.3519], ["Tc", "2a", 0.75, 0.25, 0], ["P", "2c", 0.25, 0.25, 0.8764], ["O", "2b", 0.75, 0.25, 0.5]], "relaxed_in": "r²SCAN", "starting_structure": "a calculated one from the Alexandria database"}, "values": {"sites": {"Ac": {"Vzz_1e21_V_per_m2": -0.23, "asymmetry": 0.0}, "Tc": {"Vzz_1e21_V_per_m2": 12.6, "asymmetry": 0.0, "isotope": "99Tc", "quadrupole_coupling_size_MHz": 39.2, "highest_NQR_line_MHz": 6.54}, "P": {"Vzz_1e21_V_per_m2": 0.0}, "O": {"Vzz_1e21_V_per_m2": 1.01, "asymmetry": 0.0, "Vzz_axis": "along c", "isotope": "17O", "quadrupole_coupling_size_MHz": 0.627, "highest_NQR_line_MHz": 0.188}}}, "ground_state": {"method": "r²SCAN", "program": "dft", "energy_above_hull_meV_per_atom": 0, "magnetic_order": "ferromagnetic", "kind_of_order_is_decided_in_this_method": false}, "notes_on_the_results": {"notes": ["By Löwdin's projections, O's p orbital along the axis of Vzz holds 1.60 electrons, and the two across it 1.61 each on average. These counts move charge from anions to cations, so they compare only between sites with like neighbours, and to about 0.03 electron. In our tests an imbalance of under 0.2 electron followed the gradient poorly.", "At P, Vzz is under 0.005 in size, and is counted as zero.", "At Ac and Tc, a coarser mesh of k-points may change the gradient by up to a quarter, or by 0.04 × 10²¹ V/m² where it is small.", "The remaining notes are on the crystal's structure and ground state.", "The magnetic order is undecided, since the lowest states are too close to rank with confidence. DFT often gives a metal weak moments that the real one lacks, so this one's may not be real."]}, "run_times": {"this_property": ["r²SCAN single point with electric field gradients, 2 runs (8 atoms, spin-polarised): 35 s (1,210 k-points) and 2.2 min (2,700 k-points) on 16 vCPUs (Intel Xeon).", "r²SCAN single point (8 atoms, 576 k-points, spin-polarised): 55 s on 4 vCPUs (Intel Xeon).", "Together these used 49 vCPU-minutes."]}}